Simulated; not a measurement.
{"material": "In₀.₂₅Al₀.₁₂₅Ga₀.₆₂₅N/Al₀.₆₂₅Ga₀.₃₇₅N on GaN(0001)", "family": "junctions of wurtzite nitrides and oxides", "design": {"substrate": "GaN", "face": "0001", "first": "In0.25Al0.125Ga0.625N", "second": "Al0.625Ga0.375N"}, "junction": "In₀.₂₅Al₀.₁₂₅Ga₀.₆₂₅N/Al₀.₆₂₅Ga₀.₃₇₅N on GaN(0001)", "substrate": "GaN", "face": "0001", "method": "VASP 6.6.1, with our DFT code for larger cells. Each layer is strained to the substrate's lattice and relaxed in r²SCAN+rVV10. Its band edges are HSE06's, plus the shift that spin–orbit coupling gives the valence edge in r²SCAN. A superlattice of the two, relaxed in r²SCAN, lines them up. An alloy's conduction edge is the centre of its lowest unfolded valley. For the first layer, our DFT code then relaxed the small cell and several random ones of 256 atoms in r²SCAN+rVV10, under the same strain, and calculated their levels in HSE06. The random cells' mean edges take the place of the small cell's. They are lined up with that cell by the mean potential at their atoms. The two programs' energies are matched at the small cell's highest filled and lowest empty levels, and our DFT code's unfolded weights are scaled to match VASP's in the small cell. The superlattice, the spin–orbit shift and the structures that are shown are the small cell's.", "check_against_measurements": {"summary": "Against ten measured wurtzite junctions, all with GaN or ZnO as one side, changes in the barrier for holes were worse than predicting none. That comes from ScAlN on GaN, which missed a second-hand value (Jin et al., 2020, as quoted by Lonergan et al., 2026) by 0.79 eV. Our DFT code gives the same barrier within 0.01, and the cause is unchecked. Scandium was left out of these rules after that was seen. The other nine missed by 0.07 on average, where their measured barriers average only 0.11 and none is over 0.25, so they miss the bar too. Of four barriers for electrons, two came out at about half the measured value, and one at over twice it. Larger barriers are unchecked, and the gaps weren't scored.", "properties": {"barrier for electrons": {"bar": "missed, with only four measured junctions against the six needed, which were 0.18 eV off on barriers that average 0.33", "least_change_taken_as_resolved": "0.35 eV"}, "barrier for holes": {"bar": "missed, with an error in a change of 0.25 eV, or 0.09 without one junction with scandium, where predicting no change has 0.17 and the bar is half of that", "least_change_taken_as_resolved": "0.35 eV"}}, "failed": {"barrier for holes, counting one junction with scandium, which was then left out of the family": "an error in a change of 0.25 eV, against a bar of 0.09 and 0.17 for predicting no change"}}, "limits": "The atoms are at rest and the interfaces abrupt. Each layer is taken as coherent and uniform, whether or not it could be grown so. This method's gaps are mostly too small, by up to about 0.3 eV in cubic III–V compounds, 0.5 in cubic II–VI ones and 0.9 in ZnO, so it can close a narrow gap that is really open. On this polar face the layers' polarisation gives them fields. The barriers are the steps at the interfaces, without those. In the first layer, the small cell lines indium up in a chain, which tends to lift and split its top valence levels. That is why the edges are from larger cells. The splitting and the structures that are shown, the superlattice's too, have the chain, and aren't the random alloy's. The random cells' standard errors are only from the scatter between them, and their edges aren't known to have converged with their size. The alloy of the second layer has only its small cell. An alloy's small cell can split its top valence bands without any strain, which lifts its valence edge. The small cell also mixes the valleys, so the conduction edge can lie 0.3 eV or more above the cell's lowest level, and is then uncertain by about 0.1. The line-up is the mean over two cuts of the alloy's cell, of which the first is shown. The check against measurements was made without the larger cells, so it doesn't test that step.", "definition": "A barrier is the step in energy that a carrier meets in passing from the first layer into the second, as the mean of the superlattice's two interfaces. For electrons it is the second layer's conduction edge less the first's, and for holes the first layer's valence edge less the second's.", "barriers_eV": {"HSE06": {"electrons": 1.272, "holes": 0.51}, "HSE06 with spin–orbit coupling": {"electrons": 1.272, "holes": 0.509}}, "alignment_as_calculated": "of type I, with both carriers in the first layer", "fields_along_0001_in_the_superlattices_layers_MV_per_cm": [-4.9, 5.6], "first_layer": {"material": "In0.25Al0.125Ga0.625N", "cell": "one special quasirandom structure of 32 atoms, and 6 random cells of 256 for its edges", "unstrained_a_by_Vegards_law_A": 3.262, "mean_strain_in_plane_percent": -2.45, "strain_along_growth_axis_percent": 1.61, "mean_tensile_stress_in_plane_GPa": -10.1, "mean_bond_lengths_A": {"Al–N": 1.889, "Ga–N": 1.944, "In–N": 2.092}, "band_gap_eV": {"HSE06": 2.529, "HSE06 with spin–orbit coupling": 2.529}, "standard_errors_of_the_random_cells_mean_eV": {"valence_edge": 0.012, "conduction_edge": 0.007, "gap": 0.019}, "small_cells_HSE06_valleys_above_its_own_conduction_edge_eV": {"Γ": [0.0], "U": [2.36, 2.32, 2.37], "K": [3.13], "M": [3.56, 3.55, 3.55]}, "small_cells_r2SCAN_splitting_of_top_two_valence_bands_by_strain_and_its_low_symmetry_eV": 0.081, "small_cells_own_highest_level_above_the_valence_edge_eV": 0.095, "structure_before_relaxing": {"cell_A": [[6.364, 0.0, 0.0], [-3.182, 5.511, 0.0], [0.0, 0.0, 10.735]], "symbols": ["In", "N", "Ga", "N", "Ga", "N", "Ga", "N", "Ga", "N", "Al", "N", "In", "N", "Ga", "N", "In", "N", "Ga", "N", "Ga", "N", "Ga", "N", "Ga", "N", "In", "N", "Al", "N", "Ga", "N"], "positions_A": [[0.0, 1.837, 1.342], [0.0, 1.837, 3.355], [1.591, 0.919, 4.026], [1.591, 0.919, 0.671], [0.0, 1.837, 6.709], [0.0, 1.837, 8.722], [1.591, 0.919, 9.393], [1.591, 0.919, 6.038], [-1.591, 4.593, 1.342], [-1.591, 4.593, 3.355], [0.0, 3.674, 4.026], [0.0, 3.674, 0.671], [-1.591, 4.593, 6.709], [-1.591, 4.593, 8.722], [0.0, 3.674, 9.393], [0.0, 3.674, 6.038], [3.182, 1.837, 1.342], [3.182, 1.837, 3.355], [4.773, 0.919, 4.026], [4.773, 0.919, 0.671], [3.182, 1.837, 6.709], [3.182, 1.837, 8.722], [4.773, 0.919, 9.393], [4.773, 0.919, 6.038], [1.591, 4.593, 1.342], [1.591, 4.593, 3.355], [3.182, 3.674, 4.026], [3.182, 3.674, 0.671], [1.591, 4.593, 6.709], [1.591, 4.593, 8.722], [3.182, 3.674, 9.393], [3.182, 3.674, 6.038]]}, "structure_after_relaxing": {"cell_A": [[6.364, 0.0, 0.0], [-3.182, 5.511, 0.0], [0.0, 0.0, 10.746]], "symbols": ["In", "N", "Ga", "N", "Ga", "N", "Ga", "N", "Ga", "N", "Al", "N", "In", "N", "Ga", "N", "In", "N", "Ga", "N", "Ga", "N", "Ga", "N", "Ga", "N", "In", "N", "Al", "N", "Ga", "N"], "positions_A": [[-0.02, 1.828, 1.415], [-0.011, 1.87, 3.545], [1.602, 0.908, 4.081], [1.57, 0.83, 0.55], [0.014, 1.863, 6.688], [-0.002, 1.855, 8.672], [1.572, 0.926, 9.388], [1.598, 1.012, 6.015], [-1.577, 4.605, 1.295], [-1.459, 4.629, 3.298], [0.02, 3.702, 4.028], [0.008, 3.757, 0.606], [-1.551, 4.584, 6.788], [-1.595, 4.581, 8.879], [0.015, 3.674, 9.416], [0.139, 3.666, 5.93], [3.197, 1.814, 1.35], [3.2, 1.726, 3.455], [4.767, 0.887, 4.132], [4.79, 0.806, 0.485], [3.174, 1.83, 6.763], [3.169, 1.839, 8.73], [4.776, 0.899, 9.316], [4.775, 0.867, 6.111], [1.574, 4.612, 1.307], [1.467, 4.643, 3.277], [3.173, 3.707, 4.073], [3.17, 3.777, 0.629], [1.576, 4.578, 6.743], [1.569, 4.577, 8.643], [3.147, 3.684, 9.408], [3.062, 3.645, 6.179]]}}, "second_layer": {"material": "Al0.625Ga0.375N", "cell": "one special quasirandom structure of 32 atoms", "unstrained_a_by_Vegards_law_A": 3.132, "mean_strain_in_plane_percent": 1.6, "strain_along_growth_axis_percent": -0.67, "mean_tensile_stress_in_plane_GPa": 7.4, "mean_bond_lengths_A": {"Al–N": 1.909, "Ga–N": 1.958}, "band_gap_eV": {"HSE06": 4.31, "HSE06 with spin–orbit coupling": 4.31}, "HSE06_valleys_above_conduction_edge_eV": {"Γ": [0.0], "U": [1.48, 1.5, 1.48], "K": [2.02], "M": [2.07, 2.17, 2.07]}, "r2SCAN_splitting_of_top_two_valence_bands_by_strain_and_the_cells_low_symmetry_eV": 0.2, "structure_before_relaxing": {"cell_A": [[6.364, 0.0, 0.0], [-3.182, 5.511, 0.0], [0.0, 0.0, 10.002]], "symbols": ["Al", "N", "Al", "N", "Al", "N", "Ga", "N", "Al", "N", "Ga", "N", "Ga", "N", "Al", "N", "Al", "N", "Al", "N", "Al", "N", "Ga", "N", "Al", "N", "Ga", "N", "Ga", "N", "Al", "N"], "positions_A": [[0.0, 1.837, 1.25], [0.0, 1.837, 3.126], [1.591, 0.919, 3.751], [1.591, 0.919, 0.625], [0.0, 1.837, 6.252], [0.0, 1.837, 8.127], [1.591, 0.919, 8.752], [1.591, 0.919, 5.626], [-1.591, 4.593, 1.25], [-1.591, 4.593, 3.126], [0.0, 3.674, 3.751], [0.0, 3.674, 0.625], [-1.591, 4.593, 6.252], [-1.591, 4.593, 8.127], [0.0, 3.674, 8.752], [0.0, 3.674, 5.626], [3.182, 1.837, 1.25], [3.182, 1.837, 3.126], [4.773, 0.919, 3.751], [4.773, 0.919, 0.625], [3.182, 1.837, 6.252], [3.182, 1.837, 8.127], [4.773, 0.919, 8.752], [4.773, 0.919, 5.626], [1.591, 4.593, 1.25], [1.591, 4.593, 3.126], [3.182, 3.674, 3.751], [3.182, 3.674, 0.625], [1.591, 4.593, 6.252], [1.591, 4.593, 8.127], [3.182, 3.674, 8.752], [3.182, 3.674, 5.626]]}, "structure_after_relaxing": {"cell_A": [[6.364, 0.0, 0.0], [-3.182, 5.511, 0.0], [0.0, 0.0, 10.031]], "symbols": ["Al", "N", "Al", "N", "Al", "N", "Ga", "N", "Al", "N", "Ga", "N", "Ga", "N", "Al", "N", "Al", "N", "Al", "N", "Al", "N", "Ga", "N", "Al", "N", "Ga", "N", "Ga", "N", "Al", "N"], "positions_A": [[0.0, 1.837, 1.245], [0.0, 1.796, 3.141], [1.591, 0.921, 3.728], [1.591, 0.924, 0.697], [-0.0, 1.832, 6.235], [-0.0, 1.876, 8.135], [1.591, 0.928, 8.77], [1.591, 0.957, 5.64], [-1.591, 4.59, 1.218], [-1.591, 4.634, 3.114], [-0.0, 3.675, 3.722], [0.0, 3.665, 0.653], [-1.591, 4.598, 6.261], [-1.591, 4.555, 8.224], [0.0, 3.667, 8.777], [0.0, 3.638, 5.671], [3.182, 1.837, 1.245], [3.182, 1.796, 3.141], [4.773, 0.921, 3.727], [4.773, 0.924, 0.697], [3.182, 1.832, 6.235], [3.182, 1.876, 8.135], [4.773, 0.928, 8.77], [4.773, 0.957, 5.64], [1.591, 4.59, 1.218], [1.591, 4.634, 3.114], [3.182, 3.675, 3.722], [3.182, 3.665, 0.653], [1.591, 4.598, 6.261], [1.591, 4.555, 8.224], [3.182, 3.667, 8.777], [3.182, 3.638, 5.671]]}}, "superlattice_before_relaxing": {"cell_A": [[6.364, 0.0, 0.0], [-3.182, 5.511, 0.0], [0.0, 0.0, 31.165]], "symbols": ["In", "N", "Ga", "N", "Ga", "N", "Ga", "N", "Ga", "N", "Al", "N", "In", "N", "Ga", "N", "In", "N", "Ga", "N", "Ga", "N", "Ga", "N", "Ga", "N", "In", "N", "Al", "N", "Ga", "N", "In", "N", "Ga", "N", "Ga", "N", "Al", "N", "In", "N", "Ga", "N", "Ga", "N", "In", "N", "Al", "N", "Al", "N", "Al", "N", "Ga", "N", "Al", "N", "Ga", "N", "Ga", "N", "Al", "N", "Al", "N", "Al", "N", "Al", "N", "Ga", "N", "Al", "N", "Ga", "N", "Ga", "N", "Al", "N", "Al", "N", "Al", "N", "Al", "N", "Ga", "N", "Al", "N", "Al", "N", "Al", "N", "Ga", "N"], "positions_A": [[-0.02, 1.828, 1.415], [-0.011, 1.87, 3.545], [1.602, 0.908, 4.081], [1.57, 0.83, 0.55], [0.014, 1.863, 6.688], [-0.002, 1.855, 8.672], [1.572, 0.926, 9.388], [1.598, 1.012, 6.015], [-1.577, 4.605, 1.295], [-1.459, 4.629, 3.298], [0.02, 3.702, 4.028], [0.008, 3.757, 0.606], [-1.551, 4.584, 6.788], [-1.595, 4.581, 8.879], [0.015, 3.674, 9.416], [0.139, 3.666, 5.93], [3.197, 1.814, 1.35], [3.2, 1.726, 3.455], [4.767, 0.887, 4.132], [4.79, 0.806, 0.485], [3.174, 1.83, 6.763], [3.169, 1.839, 8.73], [4.776, 0.899, 9.316], [4.775, 0.867, 6.111], [1.574, 4.612, 1.307], [1.467, 4.643, 3.277], [3.173, 3.707, 4.073], [3.17, 3.777, 0.629], [1.576, 4.578, 6.743], [1.569, 4.577, 8.643], [3.147, 3.684, 9.408], [3.062, 3.645, 6.179], [-0.02, 1.828, 12.162], [-0.011, 1.87, 14.291], [1.602, 0.908, 14.827], [1.57, 0.83, 11.296], [-1.577, 4.605, 12.041], [-1.459, 4.629, 14.045], [0.02, 3.702, 14.774], [0.008, 3.757, 11.352], [3.197, 1.814, 12.096], [3.2, 1.726, 14.201], [4.767, 0.887, 14.878], [4.79, 0.806, 11.231], [1.574, 4.612, 12.053], [1.467, 4.643, 14.024], [3.173, 3.707, 14.819], [3.17, 3.777, 11.375], [0.0, 1.837, 17.364], [0.0, 1.796, 19.26], [1.591, 0.921, 19.847], [1.591, 0.924, 16.816], [0.0, 1.832, 22.354], [-0.0, 1.876, 24.255], [1.591, 0.928, 24.889], [1.591, 0.957, 21.759], [-1.591, 4.59, 17.337], [-1.591, 4.634, 19.233], [-0.0, 3.675, 19.842], [0.0, 3.665, 16.773], [-1.591, 4.598, 22.38], [-1.591, 4.555, 24.343], [0.0, 3.667, 24.896], [0.0, 3.638, 21.79], [3.182, 1.837, 17.364], [3.182, 1.796, 19.26], [4.773, 0.921, 19.847], [4.773, 0.924, 16.816], [3.182, 1.832, 22.354], [3.182, 1.876, 24.255], [4.773, 0.928, 24.889], [4.773, 0.957, 21.759], [1.591, 4.59, 17.337], [1.591, 4.634, 19.233], [3.182, 3.675, 19.842], [3.182, 3.665, 16.773], [1.591, 4.598, 22.38], [1.591, 4.555, 24.343], [3.182, 3.667, 24.896], [3.182, 3.638, 21.79], [0.0, 1.837, 27.395], [0.0, 1.796, 29.291], [1.591, 0.921, 29.877], [1.591, 0.924, 26.847], [-1.591, 4.59, 27.368], [-1.591, 4.634, 29.264], [-0.0, 3.675, 29.872], [0.0, 3.665, 26.803], [3.182, 1.837, 27.395], [3.182, 1.796, 29.291], [4.773, 0.921, 29.877], [4.773, 0.924, 26.847], [1.591, 4.59, 27.368], [1.591, 4.634, 29.264], [3.182, 3.675, 29.872], [3.182, 3.665, 26.803]]}, "superlattice_after_relaxing": {"cell_A": [[6.364, 0.0, 0.0], [-3.182, 5.511, 0.0], [0.0, 0.0, 31.165]], "symbols": ["In", "N", "Ga", "N", "Ga", "N", "Ga", "N", "Ga", "N", "Al", "N", "In", "N", "Ga", "N", "In", "N", "Ga", "N", "Ga", "N", "Ga", "N", "Ga", "N", "In", "N", "Al", "N", "Ga", "N", "In", "N", "Ga", "N", "Ga", "N", "Al", "N", "In", "N", "Ga", "N", "Ga", "N", "In", "N", "Al", "N", "Al", "N", "Al", "N", "Ga", "N", "Al", "N", "Ga", "N", "Ga", "N", "Al", "N", "Al", "N", "Al", "N", "Al", "N", "Ga", "N", "Al", "N", "Ga", "N", "Ga", "N", "Al", "N", "Al", "N", "Al", "N", "Al", "N", "Ga", "N", "Al", "N", "Al", "N", "Al", "N", "Ga", "N"], "positions_A": [[-0.0, 1.814, 1.414], [-0.007, 1.869, 3.558], [1.602, 0.913, 4.102], [1.582, 0.801, 0.537], [0.01, 1.865, 6.693], [-0.007, 1.859, 8.682], [1.568, 0.929, 9.374], [1.597, 1.018, 6.038], [-1.565, 4.607, 1.351], [-1.455, 4.633, 3.349], [0.024, 3.698, 4.044], [0.005, 3.76, 0.658], [-1.552, 4.585, 6.78], [-1.598, 4.585, 8.878], [0.012, 3.68, 9.404], [0.141, 3.664, 5.949], [3.192, 1.799, 1.361], [3.198, 1.722, 3.474], [4.769, 0.888, 4.137], [4.793, 0.802, 0.522], [3.176, 1.833, 6.767], [3.169, 1.843, 8.741], [4.774, 0.903, 9.316], [4.774, 0.869, 6.124], [1.579, 4.612, 1.337], [1.467, 4.641, 3.31], [3.173, 3.701, 4.08], [3.19, 3.778, 0.701], [1.576, 4.581, 6.746], [1.566, 4.583, 8.65], [3.145, 3.69, 9.397], [3.06, 3.646, 6.194], [-0.02, 1.839, 12.145], [-0.005, 1.88, 14.286], [1.598, 0.893, 14.812], [1.562, 0.835, 11.286], [-1.582, 4.612, 12.016], [-1.462, 4.632, 14.013], [-0.005, 3.711, 14.766], [0.003, 3.765, 11.345], [3.185, 1.822, 12.073], [3.183, 1.733, 14.186], [4.762, 0.895, 14.825], [4.785, 0.811, 11.241], [1.566, 4.613, 12.043], [1.456, 4.637, 14.027], [3.181, 3.717, 14.785], [3.163, 3.786, 11.372], [-0.001, 1.842, 17.314], [-0.0, 1.799, 19.218], [1.587, 0.925, 19.851], [1.591, 0.906, 16.775], [0.0, 1.831, 22.365], [0.002, 1.872, 24.25], [1.595, 0.928, 24.894], [1.588, 0.961, 21.75], [-1.578, 4.599, 17.372], [-1.58, 4.638, 19.247], [-0.001, 3.667, 19.858], [-0.002, 3.694, 16.701], [-1.593, 4.6, 22.38], [-1.59, 4.555, 24.331], [0.002, 3.665, 24.89], [0.0, 3.634, 21.791], [3.179, 1.818, 17.37], [3.181, 1.785, 19.254], [4.775, 0.925, 19.85], [4.769, 0.906, 16.782], [3.183, 1.833, 22.353], [3.184, 1.874, 24.242], [4.773, 0.927, 24.895], [4.777, 0.961, 21.749], [1.574, 4.598, 17.374], [1.577, 4.638, 19.248], [3.181, 3.672, 19.834], [3.18, 3.676, 16.916], [1.594, 4.6, 22.38], [1.593, 4.555, 24.331], [3.184, 3.664, 24.89], [3.182, 3.638, 21.777], [0.004, 1.841, 27.393], [0.006, 1.803, 29.277], [1.59, 0.897, 29.845], [1.596, 0.922, 26.841], [-1.589, 4.579, 27.356], [-1.588, 4.614, 29.232], [0.004, 3.682, 29.879], [0.003, 3.662, 26.78], [3.185, 1.843, 27.402], [3.185, 1.806, 29.293], [4.783, 0.897, 29.837], [4.774, 0.922, 26.843], [1.595, 4.578, 27.356], [1.598, 4.612, 29.231], [3.188, 3.691, 29.902], [3.185, 3.66, 26.78]]}, "run_times": ["r²SCAN+rVV10 relaxation of the 32-atom cell in our DFT code (32 atoms): 30 s on 16 vCPUs (Intel Xeon).", "HSE06 levels of the 32-atom cell in our DFT code (32 atoms): 50 s on 16 vCPUs (Intel Xeon).", "r²SCAN+rVV10 relaxation of a random cell of 256 atoms in our DFT code, 6 runs (256 atoms): 172 to 439 s each on 32 vCPUs (AMD EPYC, Intel Xeon).", "HSE06 levels of a random cell of 256 atoms in our DFT code, 6 runs (256 atoms): 171 to 461 s each on 32 vCPUs (AMD EPYC, Intel Xeon)."]}